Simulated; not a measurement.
{"formula": "RbSb", "space_group": "P2_12_12_1", "property": "a U for most anions' p and metals' d shells, and the gap", "method": {"name": "ACBN0, starting from the crystal as relaxed in r²SCAN+rVV10", "program": "Octopus 16.4; Quantum ESPRESSO 7.5", "run_in": "PBEsol+U by ACBN0", "as_run": ["Octopus calculated a U, less its J, for each shell below, from its own orbitals and occupations by ACBN0, self-consistently in PBEsol, without spin or spin–orbit coupling and with no atom moved."], "by_quantity": ["band gap: PBEsol with ACBN0's U's; with no U on a p shell"], "in_general": "ACBN0 gives most anions' p shells and most metals' filled or filling d shells a U, from their Hartree–Fock energy, self-consistently in PBEsol without spin–orbit coupling. Its orbitals aren't orthogonalised, which can change gaps by 1 eV. A magnet starts from its ground state's order, and its orbitals' states aren't searched. On 67 crystals, four magnetic, our tests missed measured gaps by 0.5 eV on average, and by up to 2.4. Octopus calculates the U's and the bands, and Quantum ESPRESSO checks the gap with the same U's. Our own scripts read the gaps from them."}, "notes": ["Octopus calculated a U, less its J, for each shell below, from its own orbitals and occupations by ACBN0, self-consistently in PBEsol, without spin or spin–orbit coupling and with no atom moved.", "The band edges were sought on the k-mesh, and at the ground state's own edges and nearest valleys.", "No p shell gets a U in this crystal, so a gap between s and p bands stays about as narrow as in plain PBEsol."], "values": {"band_gap_by_ACBN0_in_eV": "0.55 (with no U on a p shell)", "mean_U_of_the_most_electronegative_anion's_p_shell_by_ACBN0_in_eV": null}, "structure": {"cell": {"a": 7.188, "b": 7.288, "c": 12.781}, "sites": [["Rb", "4a", 0.0909, 0.101, 0.4177], ["Rb", "4a", 0.1756, 0.3388, 0.7844], ["Sb", "4a", 0.0891, 0.554, 0.533], ["Sb", "4a", 0.177, 0.1694, 0.1214]], "relaxed_in": "r²SCAN+rVV10", "starting_structure": "a measured one from the Crystallography Open Database"}, "notes_on_the_results": {"notes": ["Hubbard U: Sb1 4d 18.26 and Sb2 4d 18.31 eV. No other shell gets one. A state counts towards a U by its share on that shell, so the U is smaller, often by half, where the shell's band mixes with another.", "Band gap: those U's give 0.55 eV (Quantum ESPRESSO, which checks it, gives 0.55 eV). It is direct. In plain PBEsol, on the same structure, the gap is 0.55 eV."]}, "run_times": {"this_calculation": ["Octopus, PBEsol ACBN0 self-consistent DFT+U ground state with a second run without U (16 atoms, 2×2×2 k-mesh, 42×44×76 real-space grid): 35 min on 16 vCPUs (AMD EPYC)."]}}